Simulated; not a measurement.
{"formula": "Zr2PtGa2", "space_group": "C2/m", "property": "plasma frequency and Fermi velocity", "method": {"name": "r²SCAN", "program": "The DFT code and BoltzTraP2 26.3.1", "known_error": "In our tests on 28 metals, its plasma frequencies missed the measured ones by 13% in the median and were mostly too high, most of all in the magnets Fe and FeSn, at 1.7 and 2.6 times the measured."}, "notes": ["BoltzTraP2 interpolated the bands from 884 irreducible k-points. The sums over the Fermi surface are at 300 K, without spin–orbit coupling. The plasma frequency is Drude's, unscreened. All electrons are taken to have one mean free path λ, which isn't calculated. Correlations that make electrons heavier are left out."], "values": {"plasma_frequency_eV": 3.12, "rms_fermi_velocity_1e5_m_per_s": 2.93, "resistivity_times_mean_free_path_1e-16_ohm_m2": 16.7, "lowest_plasma_frequency_eV": 2.44, "highest_plasma_frequency_eV": 3.48, "resistivity_times_mean_free_path_along_best_axis_1e-16_ohm_m2": 13.2, "resistivity_times_mean_free_path_along_worst_axis_1e-16_ohm_m2": 23.6}, "structure": {"cell": {"a": 10.202, "b": 4.084, "c": 9.784, "beta": 116.03}, "sites": [["Zr", "4i", 0.0034, 0, 0.1789], ["Zr", "4i", 0.1824, 0, 0.6109], ["Pt", "4i", 0.285, 0, 0.1666], ["Ga", "4i", 0.3625, 0, 0.9454], ["Ga", "4i", 0.4619, 0, 0.6095]], "relaxed_in": "r²SCAN", "starting_structure": "a calculated one from the Alexandria database"}, "ground_state": {"method": "r²SCAN", "program": "dft", "energy_above_hull_meV_per_atom": 62, "magnetic_order": "none"}, "notes_on_the_results": {"notes": ["The plasma frequency is 3.48 eV at 16° from a, 3.33 along b and 2.44 at 16° from the normal to the ab plane, with a root mean square of 3.12. On their own k-mesh, these sums have 0.79 states per eV and atom at the Fermi level.", "The resistivity times λ is 13.2 × 10⁻¹⁶ Ω m² at 14° from a, 16.4 along b and 23.6 at 14° from the normal to the ab plane, with a harmonic mean of 16.7.", "The remaining notes are on the crystal's structure and ground state.", "Another structure of this formula, one from Alexandria in space group P4/mbm, lies 43 meV per atom below the crystal."]}, "run_times": {"this_property": ["r²SCAN single point with band energies, 5 runs (10 atoms, 288 k-points): from 10 s (bands at 134 k-points) to 28 s (bands at 884 k-points) on 16 vCPUs, summing to 1.7 min.", "BoltzTraP2, band interpolation and Boltzmann transport, 3 runs (10 atoms, 8 bands): from 3 s (134 irreducible k-points) to 8 s (884 irreducible k-points) on 4 vCPUs (AMD EPYC), summing to 15 s.", "Together these used 28 vCPU-minutes."]}}